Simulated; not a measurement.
{"formula": "Ba6Zn7F26", "space_group": "C2/m", "property": "refractive index and optical absorption", "method": {"name": "r²SCAN by independent particles, moved to HSE06's gap, without excitons, local fields, phonons or spin–orbit coupling", "program": "dft", "known_error": "In our tests on 54 crystals with direct gaps over 1.2 eV, it missed the refractive index measured below the gap by 3% on average, while Abbe numbers were about a quarter too high, and absorption near the edge was often only half the measured."}, "notes": ["The onsets rest on HSE06's gap, which is too narrow in such halides, and leave out excitons, which lower a real edge and so take back part of that error. In our tests on five, that gap lay from 1.5 eV under the measured edge of absorption to 0.3 above it.", "The remaining notes are on the crystal's structure and ground state.", "The gap of a halide in r²SCAN is typically 25 to 35% too narrow, by our tests."], "values": {"refractive_index_at_long_wavelengths": 1.53, "electronic_permittivity": 2.35, "refractive_index_at_589_nm": 1.54, "birefringence_at_long_wavelengths": 0.003, "birefringence_at_589_nm": 0.003, "abbe_number": 93, "onset_of_direct_absorption_at_1_per_μm_eV": 8.15, "onset_above_band_gap_eV": 1.17, "onset_of_direct_absorption_at_10_per_μm_eV": 8.81, "direct_absorption_at_589_nm_per_μm": 0, "efficiency_of_an_ideal_solar_cell_0.5_μm_thick_by_direct_absorption_percent": 0.0}, "structure": {"cell": {"a": 19.324, "b": 5.913, "c": 12.292, "beta": 128.49}, "sites": [["Ba", "4i", 0.1415, 0, 0.4029], ["Ba", "4i", 0.1582, 0, 0.8991], ["Ba", "4i", 0.3542, 0, 0.8469], ["Zn", "2a", 0, 0, 0], ["Zn", "4h", 0, 0.2436, 0.5], ["Zn", "4i", 0.278, 0, 0.2896], ["Zn", "4i", 0.4842, 0, 0.2199], ["F", "4i", 0.0921, 0, 0.5773], ["F", "4i", 0.1276, 0, 0.1588], ["F", "4i", 0.3553, 0, 0.08], ["F", "4i", 0.388, 0, 0.6704], ["F", "4i", 0.4109, 0, 0.4222], ["F", "8j", 0.0131, 0.2332, 0.6767], ["F", "8j", 0.0203, 0.2496, 0.9087], ["F", "8j", 0.2429, 0.2625, 0.6184], ["F", "8j", 0.2453, 0.2695, 0.8491]], "relaxed_in": "r²SCAN", "starting_structure": "a measured one from the Crystallography Open Database"}, "ground_state": {"method": "r²SCAN", "program": "dft", "energy_above_hull_meV_per_atom": 0, "magnetic_order": "none"}, "notes_on_the_results": {"notes": ["Every transition is moved up by 1.71 eV, which makes the least direct gap 7.10 eV, as in HSE06. The band gap in HSE06 is 6.98 eV, and without phonons nothing is absorbed between the two.", "The transition across r²SCAN's least direct gap, at Γ, is forbidden or nearly so: its Kane energy 2|p|²/m is under 0.01 eV. The first transition at that point whose mean Kane energy is 1 eV or more lies 1.15 eV higher.", "Direct absorption that is under 1 per μm, but can still matter in a thick piece, begins at the least direct gap of 7.10 eV.", "Some polarisation reaches 1 per μm at 7.99 eV, and at 8.22 eV all of them do, a spread of 0.24 eV. The first polarisation lies along b and the last nearly perpendicular to the bc plane, 90° apart.", "Up to 14 eV, the mean ε₂, smoothed, has a peak of 2.2 at 13.4 eV."]}, "run_times": {"this_property": ["HSE06 single point with band energies (39 atoms, 16 k-points, bands at 3 k-points): 51 s on 16 vCPUs (AMD EPYC).", "r²SCAN single point with independent-particle optics, 2 runs (39 atoms, 40 k-points): 25 s (1 k-point for the optics, 104 empty bands) and 13 min (147 empty bands) on 16 vCPUs (AMD EPYC).", "Together these used 3.7 vCPU-hours."]}}